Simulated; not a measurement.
{"formula": "Sb3AsS6", "space_group": "P2_1/m", "property": "shifts of the vibrations at Γ with pressure", "method": {"name": "harmonic modes at Γ, from force constants by displacements in r²SCAN+rVV10, in cells with 2% less and more volume, with the shape and atoms relaxed", "program": "The DFT code, with our own scripts for the modes and their slopes", "known_error": "In our tests on 14 insulators without moments, half of 62 measured slopes, all under 10 cm⁻¹ per GPa, were met within 0.4, and nine in ten within 1.1."}, "notes": ["A Grüneisen parameter is −d ln ν/d ln V, and a slope is that times the frequency over the bulk modulus, both at zero pressure and 0 K.", "Under 50 cm⁻¹ neither a Grüneisen parameter nor a slope counts as a value, since a small error in the forces can change them much.", "In our tests, two codes' Grüneisen parameters differed by up to 0.15 for lines above 170 cm⁻¹, and mostly by up to 0.4 for those from 90 to 150, and none under 90 was compared. For a line near 90 cm⁻¹ that pressure softens fast, they were −5.9 and −4.4.", "Polar modes are taken at their transverse frequencies.", "The cell's angles change too, so the axes' changes needn't add up to the volume's.", "The values leave out spin–orbit coupling."], "caution": "Some of these results are doubtful; see the notes after them.", "structure": {"cell": {"a": 11.355, "b": 3.761, "c": 11.848, "beta": 102.1}, "sites": [["Sb", "2e", 0.0616, 0.25, 0.1459], ["Sb", "2e", 0.4484, 0.25, 0.6696], ["Sb", "2e", 0.8478, 0.25, 0.4209], ["As", "2e", 0.6818, 0.25, 0.9557], ["S", "2e", 0.1076, 0.25, 0.4256], ["S", "2e", 0.114, 0.25, 0.9549], ["S", "2e", 0.2736, 0.25, 0.7514], ["S", "2e", 0.4476, 0.25, 0.111], ["S", "2e", 0.6315, 0.25, 0.4755], ["S", "2e", 0.7678, 0.25, 0.7962]], "relaxed_in": "r²SCAN+rVV10", "starting_structure": "a calculated one from the Alexandria database"}, "values": {"highest_mode_slope_cm-1_per_GPa": -0.4, "highest_mode_gruneisen_parameter": -0.02, "least_gruneisen_parameter_of_modes_from_50_cm-1": -1.3, "modes": [{"frequency_cm-1": 24, "symmetry": "Au", "allowed_in": "infrared", "gruneisen_parameter": null, "slope_cm-1_per_GPa": null, "kinetic_energy_and_motion": "Sb 68%, S 23%"}, {"frequency_cm-1": 32, "symmetry": "Bg", "allowed_in": "Raman", "gruneisen_parameter": null, "slope_cm-1_per_GPa": null, "kinetic_energy_and_motion": "Sb 68%, S 26%"}, {"frequency_cm-1": 39, "symmetry": "Ag", "allowed_in": "Raman", "gruneisen_parameter": null, "slope_cm-1_per_GPa": null, "kinetic_energy_and_motion": "Sb 56%, S 33%"}, {"frequency_cm-1": 39, "symmetry": "Bu", "allowed_in": "infrared", "gruneisen_parameter": null, "slope_cm-1_per_GPa": null, "kinetic_energy_and_motion": "Sb 59%, S 30%"}, {"frequency_cm-1": 40, "symmetry": "Bu", "allowed_in": "infrared", "gruneisen_parameter": null, "slope_cm-1_per_GPa": null, "kinetic_energy_and_motion": "Sb 72%, S 25%"}, {"frequency_cm-1": 51, "symmetry": "Ag", "allowed_in": "Raman", "gruneisen_parameter": 3.1, "slope_cm-1_per_GPa": 6.9, "kinetic_energy_and_motion": "Sb 38%, As 34%, S 28%"}, {"frequency_cm-1": 54, "symmetry": "Bg", "allowed_in": "Raman", "gruneisen_parameter": -1.3, "slope_cm-1_per_GPa": -3.0, "kinetic_energy_and_motion": "As 86%"}, {"frequency_cm-1": 54, "symmetry": "Bu", "allowed_in": "infrared", "gruneisen_parameter": 3.9, "slope_cm-1_per_GPa": 9.1, "kinetic_energy_and_motion": "Sb 69%, S 24%"}, {"frequency_cm-1": 58, "symmetry": "Bg", "allowed_in": "Raman", "gruneisen_parameter": 1.0, "slope_cm-1_per_GPa": 2.4, "kinetic_energy_and_motion": "Sb 97%"}, {"frequency_cm-1": 59, "symmetry": "Ag", "allowed_in": "Raman", "gruneisen_parameter": 1.3, "slope_cm-1_per_GPa": 3.4, "kinetic_energy_and_motion": "Sb 73%, S 22%"}, {"frequency_cm-1": 61, "symmetry": "Ag", "allowed_in": "Raman", "gruneisen_parameter": 2.2, "slope_cm-1_per_GPa": 6.0, "kinetic_energy_and_motion": "Sb 82%, S 17%"}, {"frequency_cm-1": 62, "symmetry": "Au", "allowed_in": "infrared", "gruneisen_parameter": -0.7, "slope_cm-1_per_GPa": -1.9, "kinetic_energy_and_motion": "As 48%, Sb 46%"}, {"frequency_cm-1": 65, "symmetry": "Au", "allowed_in": "infrared", "gruneisen_parameter": 0.1, "slope_cm-1_per_GPa": 0.3, "kinetic_energy_and_motion": "Sb 70%, As 24%"}, {"frequency_cm-1": 71, "symmetry": "Bg", "allowed_in": "Raman", "gruneisen_parameter": -0.1, "slope_cm-1_per_GPa": -0.3, "kinetic_energy_and_motion": "Sb 94%"}, {"frequency_cm-1": 75, "symmetry": "Bu", "allowed_in": "infrared", "gruneisen_parameter": 2.2, "slope_cm-1_per_GPa": 7.4, "kinetic_energy_and_motion": "As 42%, S 32%, Sb 26%"}, {"frequency_cm-1": 87, "symmetry": "Au", "allowed_in": "infrared", "gruneisen_parameter": -0.2, "slope_cm-1_per_GPa": -0.9, "kinetic_energy_and_motion": "S 72%, Sb 24%; stretches Sb–S and As–S"}, {"frequency_cm-1": 90, "symmetry": "Ag", "allowed_in": "Raman", "gruneisen_parameter": 2.5, "slope_cm-1_per_GPa": 9.7, "kinetic_energy_and_motion": "As 50%, S 29%, Sb 21%"}, {"frequency_cm-1": 106, "symmetry": "Ag", "allowed_in": "Raman", "gruneisen_parameter": 0.4, "slope_cm-1_per_GPa": 1.9, "kinetic_energy_and_motion": "Sb 61%, S 20%, As 19%"}, {"frequency_cm-1": 112, "symmetry": "Bg", "allowed_in": "Raman", "gruneisen_parameter": 1.6, "slope_cm-1_per_GPa": 7.8, "kinetic_energy_and_motion": "S 80%, Sb 20%"}, {"frequency_cm-1": 119, "symmetry": "Bu", "allowed_in": "infrared", "gruneisen_parameter": 1.5, "slope_cm-1_per_GPa": 8.0, "kinetic_energy_and_motion": "As 44%, S 31%, Sb 25%"}, {"frequency_cm-1": 121, "symmetry": "Bu", "allowed_in": "infrared", "gruneisen_parameter": 0.7, "slope_cm-1_per_GPa": 3.8, "kinetic_energy_and_motion": "Sb 78%, S 21%"}, {"frequency_cm-1": 122, "symmetry": "Ag", "allowed_in": "Raman", "gruneisen_parameter": 0.3, "slope_cm-1_per_GPa": 1.5, "kinetic_energy_and_motion": "Sb 76%, S 16%"}, {"frequency_cm-1": 125, "symmetry": "Au", "allowed_in": "infrared", "gruneisen_parameter": 0.9, "slope_cm-1_per_GPa": 5.1, "kinetic_energy_and_motion": "S 84%, Sb 16%"}, {"frequency_cm-1": 134, "symmetry": "Ag", "allowed_in": "Raman", "gruneisen_parameter": 0.8, "slope_cm-1_per_GPa": 4.7, "kinetic_energy_and_motion": "Sb 65%, S 32%"}, {"frequency_cm-1": 143, "symmetry": "Bu", "allowed_in": "infrared", "gruneisen_parameter": -0.9, "slope_cm-1_per_GPa": -5.7, "kinetic_energy_and_motion": "S 76%, Sb 22%"}, {"frequency_cm-1": 144, "symmetry": "Bu", "allowed_in": "infrared", "gruneisen_parameter": 0.7, "slope_cm-1_per_GPa": 4.5, "kinetic_energy_and_motion": "S 81%"}, {"frequency_cm-1": 157, "symmetry": "Ag", "allowed_in": "Raman", "gruneisen_parameter": 1.1, "slope_cm-1_per_GPa": 7.2, "kinetic_energy_and_motion": "S 89%"}, {"frequency_cm-1": 165, "symmetry": "Ag", "allowed_in": "Raman", "gruneisen_parameter": 1.4, "slope_cm-1_per_GPa": 10.3, "kinetic_energy_and_motion": "S 95%"}, {"frequency_cm-1": 176, "symmetry": "Bg", "allowed_in": "Raman", "gruneisen_parameter": 0.76, "slope_cm-1_per_GPa": 5.8, "kinetic_energy_and_motion": "S 96%; stretches As–S"}, {"frequency_cm-1": 181, "symmetry": "Au", "allowed_in": "infrared", "gruneisen_parameter": 1.08, "slope_cm-1_per_GPa": 8.6, "kinetic_energy_and_motion": "S 95%"}, {"frequency_cm-1": 183, "symmetry": "Bu", "allowed_in": "infrared", "gruneisen_parameter": 0.25, "slope_cm-1_per_GPa": 2.0, "kinetic_energy_and_motion": "S 81%, Sb 19%"}, {"frequency_cm-1": 185, "symmetry": "Ag", "allowed_in": "Raman", "gruneisen_parameter": 0.34, "slope_cm-1_per_GPa": 2.8, "kinetic_energy_and_motion": "S 61%, Sb 39%"}, {"frequency_cm-1": 199, "symmetry": "Ag", "allowed_in": "Raman", "gruneisen_parameter": 0.55, "slope_cm-1_per_GPa": 4.8, "kinetic_energy_and_motion": "S 96%; stretches Sb–S"}, {"frequency_cm-1": 200, "symmetry": "Bg", "allowed_in": "Raman", "gruneisen_parameter": 0.93, "slope_cm-1_per_GPa": 8.2, "kinetic_energy_and_motion": "S 97%; stretches Sb–S"}, {"frequency_cm-1": 202, "symmetry": "Bu", "allowed_in": "infrared", "gruneisen_parameter": 0.15, "slope_cm-1_per_GPa": 1.3, "kinetic_energy_and_motion": "S 90%; stretches Sb–S"}, {"frequency_cm-1": 207, "symmetry": "Au", "allowed_in": "infrared", "gruneisen_parameter": 0.61, "slope_cm-1_per_GPa": 5.5, "kinetic_energy_and_motion": "S 92%; stretches Sb–S"}, {"frequency_cm-1": 207, "symmetry": "Bg", "allowed_in": "Raman", "gruneisen_parameter": 0.78, "slope_cm-1_per_GPa": 7.1, "kinetic_energy_and_motion": "S 93%; stretches Sb–S"}, {"frequency_cm-1": 211, "symmetry": "Au", "allowed_in": "infrared", "gruneisen_parameter": 0.66, "slope_cm-1_per_GPa": 6.1, "kinetic_energy_and_motion": "S 96%; stretches Sb–S"}, {"frequency_cm-1": 212, "symmetry": "Bg", "allowed_in": "Raman", "gruneisen_parameter": 0.52, "slope_cm-1_per_GPa": 4.8, "kinetic_energy_and_motion": "S 97%; stretches Sb–S"}, {"frequency_cm-1": 214, "symmetry": "Au", "allowed_in": "infrared", "gruneisen_parameter": 0.79, "slope_cm-1_per_GPa": 7.4, "kinetic_energy_and_motion": "S 95%; stretches Sb–S"}, {"frequency_cm-1": 216, "symmetry": "Bg", "allowed_in": "Raman", "gruneisen_parameter": 0.83, "slope_cm-1_per_GPa": 7.8, "kinetic_energy_and_motion": "S 96%; stretches Sb–S"}, {"frequency_cm-1": 217, "symmetry": "Bu", "allowed_in": "infrared", "gruneisen_parameter": 0.07, "slope_cm-1_per_GPa": 0.7, "kinetic_energy_and_motion": "S 88%; stretches Sb–S"}, {"frequency_cm-1": 254, "symmetry": "Bu", "allowed_in": "infrared", "gruneisen_parameter": 0.6, "slope_cm-1_per_GPa": 6.7, "kinetic_energy_and_motion": "S 86%; stretches Sb–S"}, {"frequency_cm-1": 254, "symmetry": "Ag", "allowed_in": "Raman", "gruneisen_parameter": 0.45, "slope_cm-1_per_GPa": 5.0, "kinetic_energy_and_motion": "S 92%; stretches Sb–S"}, {"frequency_cm-1": 265, "symmetry": "Ag", "allowed_in": "Raman", "gruneisen_parameter": 0.4, "slope_cm-1_per_GPa": 4.6, "kinetic_energy_and_motion": "S 86%; stretches Sb–S"}, {"frequency_cm-1": 273, "symmetry": "Ag", "allowed_in": "Raman", "gruneisen_parameter": 0.68, "slope_cm-1_per_GPa": 8.2, "kinetic_energy_and_motion": "S 88%; stretches Sb–S"}, {"frequency_cm-1": 276, "symmetry": "Bu", "allowed_in": "infrared", "gruneisen_parameter": 0.29, "slope_cm-1_per_GPa": 3.5, "kinetic_energy_and_motion": "S 83%, Sb 16%; stretches Sb–S"}, {"frequency_cm-1": 291, "symmetry": "Ag", "allowed_in": "Raman", "gruneisen_parameter": 0.1, "slope_cm-1_per_GPa": 1.2, "kinetic_energy_and_motion": "S 81%; stretches Sb–S"}, {"frequency_cm-1": 292, "symmetry": "Bu", "allowed_in": "infrared", "gruneisen_parameter": -0.11, "slope_cm-1_per_GPa": -1.4, "kinetic_energy_and_motion": "S 71%, As 23%; stretches As–S"}, {"frequency_cm-1": 299, "symmetry": "Bu", "allowed_in": "infrared", "gruneisen_parameter": 0.24, "slope_cm-1_per_GPa": 3.2, "kinetic_energy_and_motion": "S 81%, Sb 19%; stretches Sb–S"}, {"frequency_cm-1": 301, "symmetry": "Ag", "allowed_in": "Raman", "gruneisen_parameter": -0.04, "slope_cm-1_per_GPa": -0.6, "kinetic_energy_and_motion": "S 69%, As 25%; stretches As–S"}, {"frequency_cm-1": 316, "symmetry": "Ag", "allowed_in": "Raman", "gruneisen_parameter": 0.05, "slope_cm-1_per_GPa": 0.7, "kinetic_energy_and_motion": "S 85%; stretches Sb–S"}, {"frequency_cm-1": 321, "symmetry": "Bu", "allowed_in": "infrared", "gruneisen_parameter": 0.08, "slope_cm-1_per_GPa": 1.1, "kinetic_energy_and_motion": "S 83%; stretches Sb–S"}, {"frequency_cm-1": 340, "symmetry": "Ag", "allowed_in": "Raman", "gruneisen_parameter": -0.27, "slope_cm-1_per_GPa": -3.9, "kinetic_energy_and_motion": "S 79%, As 21%; stretches As–S"}, {"frequency_cm-1": 349, "symmetry": "Bu", "allowed_in": "infrared", "gruneisen_parameter": -0.23, "slope_cm-1_per_GPa": -3.5, "kinetic_energy_and_motion": "S 78%; stretches Sb–S and As–S"}, {"frequency_cm-1": 357, "symmetry": "Bu", "allowed_in": "infrared", "gruneisen_parameter": -0.04, "slope_cm-1_per_GPa": -0.6, "kinetic_energy_and_motion": "S 79%; stretches Sb–S"}, {"frequency_cm-1": 359, "symmetry": "Ag", "allowed_in": "Raman", "gruneisen_parameter": -0.02, "slope_cm-1_per_GPa": -0.4, "kinetic_energy_and_motion": "S 82%, Sb 18%; stretches Sb–S"}], "bulk_modulus_GPa": 23, "percent_change_of_axes_for_1_percent_of_volume": {"a": 0.29, "b": 0.11, "c": 0.65}}, "ground_state": {"method": "r²SCAN+rVV10", "program": "dft", "energy_above_hull_meV_per_atom": 73, "magnetic_order": "none"}, "notes_on_the_results": {"notes": ["In its harmonic spectrum, by frozen waves, a mode at Γ or on the zone's boundary is too soft, beside the calculation's noise, to be sure of its frequency or that it's real.", "The remaining notes are on the crystal's structure and ground state.", "The crystal's relaxation moved far from the starting structure.", "Started from a learned potential's guess instead, DFT relaxes the crystal into another form, with space group P2_1/m and 25.17 Å³ per atom, which is 9 meV per atom lower.", "Another structure of this formula, one from the Materials Project in space group Pmc2_1, lies 52 meV per atom below the crystal.", "In r²SCAN+rVV10, a gap as narrow as this crystal's is often half the real one, or less."]}, "run_times": {"this_property": ["r²SCAN+rVV10 relaxation in a fixed cell, 9 runs (20 atoms, 90 k-points): from 20 s (3 steps) to 54 s (7 steps) on 16 vCPUs, summing to 5.1 min.", "r²SCAN+rVV10 finite-difference Γ-point phonons with their ground state, 4 runs (20 atoms): from 8.6 min (90 k-points) to 44 min (300 k-points) on 16 vCPUs (Intel Xeon), summing to 2.0 h.", "Together these used 34 vCPU-hours."]}}